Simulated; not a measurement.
{"fragment": "Ru(CH3NC(CH3)NCH2)(Me-amd)(CO)2", "formula": "RuC10H17N4O2", "abbreviations": {"Me-amd": "N,N'-dimethylacetamidinate, C4H9N2"}, "face": "RuAl(110)", "about": "Part of a network of reactions for the thermal atomic layer deposition of RuAl on itself. The slab was cut from the crystal at rev-vdW-DF2's lattice (a = 2.993 Å), and is 6.3 Å thick, with its lowest 50% of atoms held and Al and Ru outermost. In rev-vdW-DF2 its surface energy is 42% above that of the lowest face that was tried, (100), at chemical potentials midway between those of the film's equilibria with its two neighbouring solids. In rev-vdW-DF2's tests of this slab with Cl, CO and an adatom, a finer k-mesh than the energies' moved an energy of adsorption by up to 0.007 eV (0.4%), a wider cell (where the site was the same) by 0.01 eV (0.6%), and more held layers by 0.05 eV (2.7%), where the percentages are of those energies' mean size. The clean slab has no moment in rev-vdW-DF2, but r²SCAN+rVV10 has a magnetic state that is 1 meV an atom lower, which isn't used.", "method": "Plane-wave PAW DFT. rev-vdW-DF2 made the structures and vibrations, from starts that learned potentials proposed, and r²SCAN+rVV10, optB88-vdW and RPBE are single points on those structures. optB88-vdW is close kin to rev-vdW-DF2, so their agreement shows little, and RPBE has no dispersion, so it binds large fragments too weakly. A star marks what is adsorbed. Each fragment is alone in its cell on a clean face, where a film that grows is crowded and rough. Energies are electronic, with no zero-point energy unless they say so. The slab is Al56Ru56, with its lowest 56 atoms held, in a cell of 1.77 nm² by 25 Å, with a dipole correction. Its k-mesh is 2×2 shifted for structures and 3×3 shifted for energies, which are extrapolated from a Gaussian smearing of 0.2 eV. Each energy had a search for lower electronic states. rev-vdW-DF2's also tested for a magnet, and the other methods have spin only where it found one. Free molecules and solids were relaxed in rev-vdW-DF2 too, in cells and meshes of their own, and each method has one cutoff for them and the slab. Atoms count as bonded within 1.22 times the sum of their covalent radii plus 0.1 Å, and hollows of different stacking aren't told apart. Wavenumbers are with the slab held still, so by the reduced mass the stretch of a bond to one of its atoms is too low, by up to about half where that atom is much the lighter.", "search": "The learned potential PET-MAD relaxed 112 starts, which were made by docking it at random sites. It then tried 96 changes to the lowest. Another learned potential relaxed 144 more starts. DFT relaxed 6 of the proposed structures. Its state came from none of those searches' starts, but from a second search or a saddle's descent.", "known_errors": ["Against 9 binding energies of H, O and small molecules on Ru, Rh and Ir, derived from measurements, the mean absolute error was 0.33 eV (29% of the mean size) in rev-vdW-DF2, 0.49 (43%) in r²SCAN+rVV10, 0.33 (29%) in optB88-vdW and 0.29 (25%) in RPBE. In rev-vdW-DF2, all of them were too strong. RPBE's error is mostly that of NH₃ and two alkanes, which it binds too weakly or not at all. In rev-vdW-DF2, 7 differences between them of over 0.2 eV (0.61 on average) were 25% off, and 100% had the right sign. So rev-vdW-DF2 missed our pass mark (0.2 eV and 25%, with differences under 50% off and 85% right in sign). Trends between faces are barely tested. No measured case had a halogen, a precursor or a large ligand, or was on Mo or a compound.", "In all 26 whole reactions that were checked against tabulated enthalpies (of metal halides, carbonyls and RuO₄), all four methods put the way from the gaseous precursor to the film too far uphill, by a mean 1.6 to 1.9 eV a molecule (47% to 57% of the mean size). Their spread doesn't show this error, and how it's shared among the steps is unknown.", "A random 75 early fragments were searched again, about three times as hard and from another seed. In rev-vdW-DF2 that found a state over 0.1 eV lower (3% of a mean formation energy) in 6 of them, by at most 0.8 eV. The larger ones among them had had about 50 to 65 starts on PET-MAD, where later ones have 112."], "first_starts_that_became_something_else_on_PET-MAD": {"Ru(CH3NC(CH3)NCH2)(Me-amd)(CO)* + CO*": 32, "Ru(CH3NC(CH3)N(CH3)CO)(CH3NC(CH3)NCH2)(CO)*": 4, "Ru(CH3NC(CH3)NCH2)(Me-amd)(OCCO)*": 4, "Ru(Me-amd)(CO)2* + CH3NC(CH3)NCH2*": 3, "others": 12}, "formation_energy_eV": {"reaction": "Ru(solid) + 10 CH4(g) + 4 NH3(g) + 2 H2O(g) → Ru(CH3NC(CH3)NCH2)(Me-amd)(CO)2* + 19.5 H2(g)", "rev-vdW-DF2": 8.74, "r²SCAN+rVV10": 9.86, "optB88-vdW": 8.52, "RPBE": 14.23, "range": "5.71 eV, 55% of their mean size (1.34 eV without RPBE)", "signs": "agree"}, "in_rev-vdW-DF2": {"bonded": "Ru to 2 Al and 2 Ru; C to 2 Ru; H to 1 Ru; N to 1 Ru (×3); C to 1 Al and 2 Ru (×2); O to 1 Ru (×2)", "bonds_to_the_slab_Å": {"Ru1–Al(s)": [2.44, 2.68], "Ru1–Ru(s)": [2.75, 2.77], "C2–Ru(s)": [2.19, 2.38], "H4–Ru(s)": [1.96], "N5–Ru(s)": [2.02], "N20–Ru(s)": [2.11], "N26–Ru(s)": [2.12], "C31–Ru(s)": [2.11, 2.23], "C31–Al(s)": [2.17], "O32–Ru(s)": [2.33], "C33–Ru(s)": [2.06, 2.18], "C33–Al(s)": [2.4], "O34–Ru(s)": [2.23]}, "own_bonds_Å": {"C2–H4": 1.17, "C2–N5": 1.4, "N5–C6": 1.34, "C6–C7": 1.51, "Ru1–N11": 2.13, "C6–N11": 1.33, "N11–C12": 1.46, "C16–N20": 1.47, "N20–C21": 1.31, "C21–C22": 1.51, "Ru1–N26": 2.23, "C21–N26": 1.4, "N26–C27": 1.49, "Ru1–C31": 2.06, "C31–O32": 1.25, "Ru1–C33": 2.05, "C33–O34": 1.25}, "bader_charge_e": -2.51, "bader_charges_e": {"Ru1": 0.17, "C2": 0.11, "N5": -1.18, "C6": 1.06, "C7": 0.02, "N11": -1.08, "C12": 0.33, "C16": 0.3, "N20": -1.09, "C21": 0.94, "C22": 0.02, "N26": -1.01, "C27": 0.3, "C31": 0.14, "O32": -1.07, "C33": 0.32, "O34": -1.08}, "work_function_eV": {"clean": 4.91, "with_it": 3.79}, "d_band_centre_of_the_bonded_atoms_when_clean_eV": -0.83, "largest_move_of_a_slab_atom_Å": 0.24, "wavenumbers_cm-1": "59 70 93 98 107 118 125 133 150 155 160 165 177 193 193 211 215 219 228 245 257 258 280 290 293 295 320 332 356 360 365 381 391 405 427 445 446 521 528 544 549 552 621 641 735 797 819 946 970 988 999 1002 1037 1060 1064 1068 1068 1081 1090 1110 1120 1131 1179 1256 1340 1343 1350 1364 1378 1389 1404 1405 1411 1413 1421 1424 1428 1429 1436 1440 1442 1448 1460 1493 1505 2255 2885 2895 2920 2923 2942 2945 2949 2958 2975 2980 2981 3000 3009 3051 3056 3076", "poses_and_their_eV_above_it_on_the_structures_mesh": [["Ru to 2 Al and 2 Ru; C to 2 Ru; H to 1 Ru; N to 1 Ru (×3); C to 1 Al and 2 Ru (×2); O to 1 Ru (×2)", 0.0], ["Ru to 2 Al and 1 Ru; C to 1 Ru (×2); N to 1 Ru (×3); N to 1 Al and 1 Ru; C to 1 Al and 1 Ru; O to 1 Ru", 0.54], ["Ru to 2 Al and 2 Ru; C to 1 Ru (×2); N to 1 Ru (×3); N to 1 Al; C to 1 Al and 2 Ru; O to 1 Ru", 0.62], ["Ru to 2 Al and 2 Ru; C to 1 Ru (×3); N to 1 Al; N to 1 Ru (×2); N to 1 Al and 1 Ru", 0.63], ["Ru to 1 Al and 2 Ru; C to 1 Ru (×3); N to 1 Ru; N to 1 Al (×2); N to 1 Al and 1 Ru", 0.64], ["Ru to 1 Al and 2 Ru; C to 1 Ru (×3); N to 1 Ru (×3); N to 1 Al and 1 Ru; C to 1 Al and 1 Ru", 0.73]], "structure_Å": "Ru1 0.00 0.00 1.90; C2 -4.89 -0.39 1.85; H3 -5.44 0.38 2.41; H4 -5.44 -1.41 1.95; N5 -3.51 -0.43 2.09; C6 -2.83 -0.69 3.21; C7 -3.59 -1.25 4.39; H8 -4.66 -1.30 4.18; H9 -3.23 -2.26 4.62; H10 -3.44 -0.63 5.29; N11 -1.52 -0.48 3.31; C12 -0.84 -0.94 4.51; H13 -1.20 -0.42 5.42; H14 0.24 -0.72 4.42; H15 -0.94 -2.03 4.66; C16 2.62 3.88 2.86; H17 2.33 4.35 3.81; H18 3.35 3.07 3.06; H19 3.11 4.64 2.23; N20 1.45 3.36 2.13; C21 0.58 2.67 2.83; C22 0.80 2.45 4.31; H23 0.13 1.67 4.70; H24 1.84 2.12 4.49; H25 0.64 3.37 4.89; N26 -0.58 2.13 2.26; C27 -1.78 2.41 3.09; H28 -1.68 2.05 4.12; H29 -2.64 1.92 2.63; H30 -1.96 3.50 3.11; C31 2.02 -0.12 1.51; O32 2.98 0.07 2.30; C33 -0.10 -2.01 1.54; O34 -0.57 -2.96 2.21; Al(s) 1.35 1.13 -0.13; Al(s) -1.18 -0.67 -0.12; Ru(s) 1.39 -1.63 0.18; Ru(s) -1.02 1.94 0.19; Ru(s) -5.93 -1.55 0.06; Ru(s) -3.60 0.15 0.16; Ru(s) 1.37 3.67 0.05; Ru(s) 3.74 0.15 0.10; Ru(s) -1.02 -3.30 0.05"}, "run_times": ["a search for a fragment's poses with the learned potential PET-MAD (146 atoms): 1,712 s on 16 vCPUs (Intel Xeon).", "relaxations with a learned potential, and not DFT (146 atoms): 52 s on one shared H100.", "rev-vdW-DF2 relaxation of a slab, 7 runs (112 to 146 atoms): 59 to 1,688 s each on 16 vCPUs (AMD EPYC, Intel Xeon).", "rev-vdW-DF2 single point on a slab, with a search for lower electronic states, 3 runs (112 to 146 atoms): 43 to 1,438 s each on 16 vCPUs (AMD EPYC, Intel Xeon).", "r²SCAN+rVV10 single point on a slab, with a search for lower electronic states, 2 runs (112 to 146 atoms): 177 to 399 s each on 16 vCPUs (AMD EPYC).", "optB88-vdW single point on a slab, with a search for lower electronic states, 2 runs (112 to 146 atoms): 143 to 302 s each on 16 vCPUs (Intel Xeon).", "RPBE single point on a slab, with a search for lower electronic states, 2 runs (112 to 146 atoms): 69 to 71 s each on 16 vCPUs (AMD EPYC).", "rev-vdW-DF2 force constants of an adsorbate by finite differences in the DFT code, 6 runs (146 atoms): 701 to 1,810 s each on 16 vCPUs (AMD EPYC, Intel Xeon)."]}